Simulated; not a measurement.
{"formula": "As2Se3", "space_group": "P2_1/c", "property": "a dopant's or impurity's charge states, levels and formation energy", "of": {"defect": "Co on As's site", "site": ["As", "4e", 0.3747, 0.1973, 0.7645]}, "series": ["Guests on As's site in As2Se3 (P2_1/c)", "Co on As's site in different crystals"], "results": {"r²SCAN+rVV10": {"method": {"name": "r²SCAN+rVV10 supercell at one k-point, searched from several starting structures in PBEsol, corrected for its size, and set against HSE06's band edges, with the energies of the states that are stable or nearly so from a larger supercell of 120 atoms at four k-points", "program": "VASP 6.6.1 for the supercells and the alignment of the band edges, and our DFT code for the host's permittivities, gap in HSE06 and competing phases, with our own scripts for the search, the relaxations and the size correction", "known_error": "As it's run here, against 45 measured levels of 3d metals on a site (19 in Si or Ge), this method was 0.21 eV off on average, or 17% of the gap (101% at worst), and mostly too high, where guessing mid-gap is 24% off. Any that it didn't find in the gap (8) count as at its edge. That missed our pass mark, since it often mistook the change from one guest to another. As it's run here, 30 levels of 3d metals were 0.19 eV from measured ones on average, or 22% of their mean depth, and mostly too high. Any that it didn't find in the gap (1) count as at its edge. The tests of the method as it's run here weren't blind: the calculation, and our rules for which values count, were refined after results on those cases had been seen, though nothing was fitted to them. With earlier builds and no larger supercell, a blind test passed our mark on 28 levels of Ti to Cu, nearly all in tetrahedral semiconductors, whose depths were 0.18 eV from measured ones on average (21% of the mean depth), though both in gaps of over 3.5 eV were 0.8 eV too high. Formation energies were checked only for 8 interstitial 3d metals in Si, and were 0.43 eV (16%) from measured ones on average, and mostly too low.", "formation_energies": "They are VASP's, all shifted by under 0.01 eV, which is our DFT code's difference from it on single points at a charge of −1, each with its own elements. That is because VASP's PAW files here are lighter."}, "values": {"host_band_gap_in_HSE06_eV": 2.0, "stable_charges": [1, 0, -1], "transition_levels": [{"charges": "+1/0", "above_valence_band_eV": 0.23, "below_conduction_band_eV": 1.77}, {"charges": "0/-1", "above_valence_band_eV": 0.7, "below_conduction_band_eV": 1.3}], "formation_energy_with_fermi_level_at_valence_band_top_eV": {"+2": 0.72, "+1": 0.7, "0": 0.93, "-1": 1.63, "-2": 3.72, "-3": 5.8}, "formation_energy_with_fermi_level_in_mid_gap_eV": 0.63, "growth_for_these_energies": {"chemical_potentials_from_elements_at_0_K_eV": {"Co": 0.0, "As": 0.0}}, "unpaired_electrons": {"+1": null, "0": null, "-1": 3}, "capture_of_a_carrier": {"check_of_the_relaxation_energy": {"method": "r²SCAN+rVV10 in VASP, on its own structures, corrected for each cell's size", "in_the_first_supercell_at_one_k_point_eV": 0.23, "in_120_atoms_with_four_k_points_eV": 0.25}, "charge_before": 0, "captures": "electron", "zero_phonon_line_eV": 1.3, "relaxation_energy_eV": 0.23, "mean_phonon_energy_meV": 19, "huang_rhys_factor": 12.1, "classical_barrier_to_nonradiative_capture_eV": 1.21, "emission_peak_if_radiative_eV": 1.07, "emission_width_at_300_K_eV": 0.27}, "further_charges_may_be_stable": true}, "bader_charges": {"method": "Bader's partition of r²SCAN+rVV10's density in our DFT code, on VASP's structures and spins, in units of e. They are usually much smaller than formal charges.", "by_the_cell's_charge": {"+1": {"guest": 0.63, "atom_that_it_replaces": 0.55, "nearest_neighbours": [{"element": "Se", "count": 4, "mean_charge": -0.29, "in_the_perfect_crystal": -0.35}]}, "0": {"guest": 0.7, "atom_that_it_replaces": 0.55, "nearest_neighbours": [{"element": "Se", "count": 4, "mean_charge": -0.4, "in_the_perfect_crystal": -0.35}]}, "−1": {"guest": 0.75, "atom_that_it_replaces": 0.55, "nearest_neighbours": [{"element": "Se", "count": 4, "mean_charge": -0.5, "in_the_perfect_crystal": -0.35}]}}}, "second_code": {"method": "Our DFT code repeated the stable states in r²SCAN+rVV10 as single points on VASP's structures and spins, with its own PAW files and its own energies of the elements. It then searched each for a lower electronic state, with the spin free and the atoms held. The structures, the band edges, any change in a larger supercell and any hydrogen-like estimate are taken from the first calculation, so those aren't checked.", "levels_above_valence_band": {"(+1/0)": {"VASP_eV": 0.23, "dft_eV": 0.21, "difference_as_percent_of_the_gap": -0.8}, "(0/−1)": {"VASP_eV": 0.7, "dft_eV": 0.69, "difference_as_percent_of_the_gap": -0.3}}, "formation_energy_from_the_elements_in_mid_gap": {"VASP_eV": 0.63, "dft_eV": 0.63, "difference_as_percent": -0.3}, "search_by_charge": {"+1": "It found no state more than 0.05 eV lower.", "0": "It found no state more than 0.05 eV lower.", "−1": "It found no state more than 0.05 eV lower."}}}, "HSE06": {"method": {"name": "HSE06 supercell at one k-point, with the atoms relaxed from where r²SCAN+rVV10 left them after a search in PBEsol, and also from where the other hybrid did, and corrected for its size, with r²SCAN+rVV10's changes of energy in a larger supercell of 120 atoms at four k-points", "program": "Our DFT code, after the semilocal runs in VASP 6.6.1, with our own scripts for the search, the relaxations and the size correction", "known_error": "As it's run here, against 45 measured levels of 3d metals on a site (19 in Si or Ge), this method was 0.18 eV off on average, or 16% of the gap (101% at worst), where guessing mid-gap is 24% off. Any that it didn't find in the gap (7) count as at its edge. That missed our pass mark, since it often mistook the change from one guest to another. As it's run here, 30 levels of 3d metals were 0.18 eV from measured ones on average, or 21% of their mean depth. Any that it didn't find in the gap (5) count as at its edge. The tests of the method as it's run here weren't blind: the calculation, and our rules for which values count, were refined after results on those cases had been seen, though nothing was fitted to them."}, "values": {"host_band_gap_eV": 2.04, "stable_charges": [2, 0, -1], "further_charges_may_be_stable": true, "transition_levels": [{"charges": "+2/0", "above_valence_band_eV": 0.28, "below_conduction_band_eV": 1.76}, {"charges": "0/-1", "above_valence_band_eV": 0.43, "below_conduction_band_eV": 1.6}]}}, "DD-RSH-CAM": {"method": {"name": "DD-RSH-CAM supercell at one k-point, with the atoms relaxed from where r²SCAN+rVV10 left them after a search in PBEsol, and also from where the other hybrid did, and corrected for its size, with r²SCAN+rVV10's changes of energy in a larger supercell of 120 atoms at four k-points", "program": "Our DFT code, after the semilocal runs in VASP 6.6.1, with our own scripts for the search, the relaxations and the size correction", "known_error": "As it's run here, against 42 measured levels of 3d metals on a site (19 in Si or Ge), this method was 0.23 eV off on average, or 19% of the gap (89% at worst), where guessing mid-gap is 24% off. Any that it didn't find in the gap (7) count as at its edge. That missed our pass mark, since it often mistook the change from one guest to another. It gave no value for 3 more. As it's run here, 27 levels of 3d metals were 0.44 eV from measured ones on average, or 51% of their mean depth. We count that as a miss. Any that it didn't find in the gap (7) count as at its edge. It gave no value for 3 more, which may be the harder ones. The tests of the method as it's run here weren't blind: the calculation, and our rules for which values count, were refined after results on those cases had been seen, though nothing was fitted to them."}, "values": {"host_band_gap_eV": 2.16, "stable_charges": [2, 0, -1], "further_charges_may_be_stable": true, "transition_levels": [{"charges": "+2/0", "above_valence_band_eV": 0.4, "below_conduction_band_eV": 1.76}, {"charges": "0/-1", "above_valence_band_eV": 0.43, "below_conduction_band_eV": 1.72}]}}}, "formation_energy_from_the_elements_in_mid_gap": {"about": "The guest comes from its element at 0 K, and any atom that it replaces returns to its own, so no compound limits their chemical potentials. The Fermi level is in the middle of HSE06's gap, and each method has its own lowest charge there. The elements have r²SCAN's structures and magnetic orders in each method, but for weak moments and moves worth under 0.05 eV, and any change that r²SCAN found in a larger supercell is added in each. Unless it's noted otherwise, the r²SCAN and rev-vdW-DF2 values are VASP's, shifted by our DFT code's difference from it on single points in r²SCAN. The HSE06 value comes from the same code and supercells as its levels, with no dispersion forces. The rev-vdW-DF2 value comes from single points in VASP on r²SCAN's structures and spins, at each charge within 0.5 eV of the lowest in r²SCAN. HSE06's and rev-vdW-DF2's formation energies haven't been checked against measurements. The charge in mid-gap is −1 in r²SCAN+rVV10, −1 in HSE06, 0 in rev-vdW-DF2. HSE06's value rests on elemental Co, and a hybrid is poorly suited to a magnetic metal.", "r²SCAN+rVV10": {"program": "VASP, shifted towards our DFT code", "charge": -1, "energy_eV": 0.63}, "HSE06": {"program": "our DFT code", "charge": -1, "energy_eV": -0.35, "by_charge_with_fermi_level_at_valence_band_top_eV": {"+2": -0.32, "0": 0.23, "−1": 0.67}}, "rev-vdW-DF2": {"program": "VASP, shifted towards our DFT code", "charge": 0, "energy_eV": 1.21}, "agreement": {"on_the_sign": "they disagree", "spread_eV": 1.56, "spread_as_percent_of_the_mean_size": 214}}, "explaining_quantities": {"about": "These are for the first supercell, and the charges that came out stable, except those whose energy is only an estimate. Each functional relaxes from the last one's structure, and stops once it's predicted to gain under 8 meV more (16 in r²SCAN, after its first step), so distances may be a few hundredths of an Å off its own minimum, or still the last one's. One k-point can split bonds that should be equal, by as much as 6% for a soft centre in a narrow gap, and so a splitting of that size doesn't show a real distortion. A guest's move off its site may be false too. Orbitals are Kohn–Sham ones at the supercell's one k-point, which misses the band edges, and count from that functional's own valence-band top with no correction for the cell's charge, so they aren't transition levels. The nearest atoms needn't all be bonded.", "host_band_edges_on_r²SCAN+rVV10's_structure_with_the_mean_potentials_aligned": {"r²SCAN+rVV10": {"valence_band_top_eV": 0.0, "conduction_band_bottom_eV": 1.48}, "HSE06": {"valence_band_top_eV": -0.25, "conduction_band_bottom_eV": 1.75}}, "host_static_permittivity_in_r²SCAN_principal_values": [7.4, 12.0, 14.9], "r²SCAN+rVV10": {"moments_and_shares": "within VASP's atomic spheres", "nearest_atoms_of_the_replaced_atom_Å": {"Se": [2.41, 2.42, 2.44]}, "by_charge": {"+1": {"is_settled": false, "nearest_atoms_Å": {"Se": [2.23, 2.28, 2.31, 2.41]}, "guest_off_its_site_Å": 0.24, "largest_move_of_a_host_atom_Å": 0.9, "the_cell's_moment_μB": 1, "moment_on_the_guest_μB": 1.16, "highest_filled_orbital": {"eV": -0.19, "percent_on_the_guest": 2}, "lowest_empty_orbital": {"eV": 0.26, "percent_on_the_guest": 34}}, "0": {"is_settled": false, "nearest_atoms_Å": {"Se": [2.3, 2.32, 2.37, 2.44]}, "guest_off_its_site_Å": 0.47, "largest_move_of_a_host_atom_Å": 0.91, "the_cell's_moment_μB": 2, "moment_on_the_guest_μB": 1.83, "highest_filled_orbital": {"eV": 0.0, "percent_on_the_guest": 18}, "lowest_empty_orbital": {"eV": 0.48, "percent_on_the_guest": 32}}, "-1": {"nearest_atoms_Å": {"Se": [2.36, 2.39, 2.4, 2.53]}, "guest_off_its_site_Å": 0.51, "largest_move_of_a_host_atom_Å": 0.95, "the_cell's_moment_μB": 3, "moment_on_the_guest_μB": 2.32, "highest_filled_orbital": {"eV": 0.32, "percent_on_the_guest": 58}, "lowest_empty_orbital": {"eV": 1.56, "percent_on_the_guest": 18}}}}, "HSE06": {"moments_and_shares": "Hirshfeld's and Voronoi's, in our DFT code", "nearest_atoms_of_the_replaced_atom_Å": {"Se": [2.4, 2.41, 2.43]}, "by_charge": {"+2": {"nearest_atoms_Å": {"Se": [2.38, 2.46, 2.49, 2.54]}, "guest_off_its_site_Å": 1.01, "largest_move_of_a_host_atom_Å": 1.21, "the_cell's_moment_μB": 2, "moment_on_the_guest_μB": 2.55, "highest_filled_orbital": {"eV": -0.16, "percent_on_the_guest": 0}, "lowest_empty_orbital": {"eV": 0.67, "percent_on_the_guest": 2}}, "0": {"nearest_atoms_Å": {"Se": [2.37, 2.38, 2.43, 2.55]}, "guest_off_its_site_Å": 0.52, "largest_move_of_a_host_atom_Å": 0.72, "the_cell's_moment_μB": 2, "moment_on_the_guest_μB": 2.44, "highest_filled_orbital": {"eV": -0.12, "percent_on_the_guest": 3}, "lowest_empty_orbital": {"eV": 0.6, "percent_on_the_guest": 8}}, "-1": {"nearest_atoms_Å": {"Se": [2.4, 2.42, 2.43, 2.58]}, "guest_off_its_site_Å": 0.51, "largest_move_of_a_host_atom_Å": 0.87, "the_cell's_moment_μB": 3, "moment_on_the_guest_μB": 2.56, "highest_filled_orbital": {"eV": 0.16, "percent_on_the_guest": 7}, "lowest_empty_orbital": {"eV": 2.17, "percent_on_the_guest": 1}}}}, "DD-RSH-CAM": {"moments_and_shares": "Hirshfeld's and Voronoi's, in our DFT code", "nearest_atoms_of_the_replaced_atom_Å": {"Se": [2.4, 2.41, 2.43]}, "by_charge": {"+2": {"nearest_atoms_Å": {"Se": [2.46, 2.53, 2.56, 2.59]}, "guest_off_its_site_Å": 0.97, "largest_move_of_a_host_atom_Å": 1.23, "the_cell's_moment_μB": 2, "moment_on_the_guest_μB": 2.81, "highest_filled_orbital": {"eV": -0.16, "percent_on_the_guest": 0}, "lowest_empty_orbital": {"eV": 0.87, "percent_on_the_guest": 2}}, "0": {"nearest_atoms_Å": {"Se": [2.43, 2.48, 2.49, 2.61]}, "guest_off_its_site_Å": 0.48, "largest_move_of_a_host_atom_Å": 0.64, "the_cell's_moment_μB": 2, "moment_on_the_guest_μB": 2.77, "highest_filled_orbital": {"eV": -0.12, "percent_on_the_guest": 1}, "lowest_empty_orbital": {"eV": 0.66, "percent_on_the_guest": 4}}, "-1": {"nearest_atoms_Å": {"Se": [2.45, 2.46, 2.47, 2.65]}, "guest_off_its_site_Å": 0.48, "largest_move_of_a_host_atom_Å": 0.8, "the_cell's_moment_μB": 3, "moment_on_the_guest_μB": 2.81, "highest_filled_orbital": {"eV": 0.08, "percent_on_the_guest": 4}, "lowest_empty_orbital": {"eV": 2.29, "percent_on_the_guest": 0}}}}}, "structure": {"host": {"relaxed_in": "r²SCAN+rVV10", "relaxed_by": "our DFT code", "cell": {"a": 4.322, "b": 9.996, "c": 12.807, "beta": 109.2}, "sites": [["As", "4e", 0.108, 0.1757, 0.4892], ["As", "4e", 0.3747, 0.1973, 0.7645], ["Se", "4e", 0.1281, 0.6193, 0.5974], ["Se", "4e", 0.3178, 0.0911, 0.3468], ["Se", "4e", 0.4401, 0.702, 0.3782]], "starting_structure": "a measured one from the Crystallography Open Database"}, "defect_in_r²SCAN+rVV10": {"supercell_vectors_Å": [[0.0, 9.996, 0.0], [0.104, 0.0, 12.094], [12.967, 0.0, 0.006]], "the_16_nearest_atoms_from_the_guest_by_charge_Å": {"+1, not settled": [["Se", 1.53, -0.86, 1.37], ["Se", -0.4, 2.03, 0.96], ["Se", 1.33, 0.75, -1.73], ["Se", -1.92, -0.89, 1.14], ["As", -1.86, 1.08, 2.63], ["As", 0.04, -0.49, -3.41], ["Se", -2.78, 0.76, -1.93], ["As", 2.31, 1.13, 2.6], ["Se", 1.8, -3.08, -1.44], ["As", -4.01, -0.3, -0.15], ["Se", -0.5, -0.14, 4.25], ["Se", -2.51, -3.13, -1.5], ["Se", 3.84, 1.96, 0.9], ["As", 4.43, -0.15, -0.12], ["Se", -0.19, -4.27, 1.26], ["Se", -0.3, 3.98, -2.14]], "0, not settled": [["Se", 1.55, -1.16, 1.24], ["Se", -0.71, 2.07, 0.76], ["Se", 1.25, 0.68, -1.89], ["Se", -2.01, -1.0, 0.94], ["As", -2.03, 0.96, 2.42], ["As", 2.19, 0.86, 2.38], ["As", -0.06, -0.54, -3.51], ["Se", -2.94, 0.67, -2.14], ["Se", 1.73, -3.21, -1.67], ["Se", -0.62, -0.24, 4.06], ["As", -4.1, -0.41, -0.34], ["Se", 3.77, 1.78, 0.74], ["As", 4.33, -0.32, -0.31], ["Se", -0.26, -4.28, 1.05], ["Se", -2.63, -3.2, -1.71], ["Se", -0.43, 3.9, -2.34]], "-1": [["Se", 1.49, -1.19, 1.38], ["Se", -0.59, 2.08, 1.02], ["Se", 1.18, 0.54, -2.01], ["Se", -2.12, -1.04, 0.9], ["As", -2.07, 0.87, 2.42], ["As", 2.14, 0.79, 2.48], ["As", -0.14, -0.63, -3.58], ["Se", -3.04, 0.62, -2.15], ["Se", 1.6, -3.28, -1.63], ["Se", 3.66, 1.73, 0.76], ["Se", -0.75, -0.37, 4.09], ["As", 4.18, -0.37, -0.27], ["As", -4.19, -0.45, -0.34], ["Se", -0.36, -4.28, 1.1], ["Se", -0.55, 3.82, -2.3], ["Se", -2.72, -3.26, -1.68]]}}}, "notes": {"on all the methods": ["Charges from +3 to −3 were calculated, in a supercell of 60 atoms whose images lie 10.0 Å apart. There, at one mean-value k-point, away from Γ, VASP relaxed 194 defect structures with PBEsol, and then, with r²SCAN+rVV10, the best at each charge that the defect held. A relaxation stops, often at its first step in the second functional, once it is predicted to gain under 4 meV more in the first or 8 meV in the second (16 after its first step), and that gain is counted. One that runs out of steps may have up to 50 meV left. The size correction (after Kumagai and Oba) uses a static permittivity of 7.4 to 14.9 by axis. Of the structures in PBEsol, 56 began from random distortions on the reported site, at charges of +2, +1, 0, −1, −2 and −3, and five of these came to no usable end. Where PBEsol left other forms near the best there, the lowest few were relaxed in r²SCAN+rVV10 too. Last, eleven in PBEsol began from the best structure of a nearby charge. That stage, with its finds carried to nearby charges, lowered the first supercell's own state by 0.11 eV at +2, 0.17 eV at −2 and 0.20 eV at −3. Since the first supercell's size can decide between close structures, one more of them, at a charge of −1, was relaxed in r²SCAN+rVV10 in a larger one too. No clearly lower state came of that. Each of two sites of As had its own search through the charges. The numbers here are for the site As2, on which the defect costs least in r²SCAN+rVV10, to within 0.1 eV, in mid-gap.", "The levels on the other site are only for information, and are from r²SCAN+rVV10's energies in the first supercell, counted from HSE06's valence-band top. On As1 it costs 0.20 eV more in mid-gap, and has (+1/0) at 0.25 eV; (0/−1) at 0.80 eV.", "An electron that might trap itself beside it wasn't sought.", "Only the nearest neighbours are listed, so longer bonds may be left out.", "An element's sites are numbered in the order in which the structure lists them.", "Every value leaves out spin–orbit coupling, which in r²SCAN+rVV10 hardly changes the host's gap.", "The host was relaxed with its symmetry kept. On a coarser k-mesh that both codes took, VASP's gap with the supercell's PAW files differs from our DFT code's in HSE06 by −0.006 eV (−0.3%), and in DD-RSH-CAM by +0.011 eV (+0.5%).", "DD-RSH-CAM's share of exact exchange comes from the electronic permittivity in r²SCAN, and wasn't made self-consistent. Fitted to the screening in the random-phase approximation on r²SCAN's bands, its inverse range is 1.20 Å⁻¹.", "The search can still miss a lower structure. In 91 settled defects of a random sample, twelve further random starting structures at each charge that they held lowered the least energy at some Fermi level by over 0.1 eV in 11, in r²SCAN's first supercell. The median of those falls was 0.4 eV (17% of the gap), and the largest 1.9 eV. Counting unstable charges too, 27 of 424 states fell by over 0.1 eV. This record's values include no such further random structures.", "At a charge of +2, −2 and −3, the stage with random starts replaced the search's earlier state, for a gain of under 0.5 eV. That earlier state didn't go on to any larger supercell or hybrid, where it could be the lower. ", "To scale any error here, 0.1 eV is 5% of this crystal's gap in HSE06. The tests and other runs of ours that the methods' notes cite mostly used earlier builds of the programs."], "on r²SCAN+rVV10": ["At a charge of −3, HSE06's search found another spin lower, by up to 0.35 eV. That may not have been run or counted in r²SCAN, so its energy there may be too high, and a level wrong or missing.", "Aligned by the mean electrostatic potential, HSE06's valence-band top lies 0.25 eV below r²SCAN+rVV10's, and its conduction-band bottom 0.26 eV above r²SCAN+rVV10's, whose gap is 1.48 eV with the supercell's settings. Unless it is said below, a deep level stays put while those edges move, so its depth changes by that edge's shift.", "With r²SCAN+rVV10, VASP also relaxed the states that are stable or nearly so in a larger supercell, of 120 atoms whose images lie 15.7 Å apart, and corrected them likewise. That changed their energies by −0.07 eV at +2, −0.04 eV at +1, 0.00 eV at 0, −0.04 eV at −1, −0.04 eV at −2 and −0.10 eV at −3. In that cell they and the perfect crystal were last relaxed with four k-points in place of one, which by itself changed their energies by up to 0.03 eV. The results include those changes, while the structures and the relaxation that follows a capture are the first cell's. Any other charge takes the change of the nearest one that was repeated. Counting from the valence-band top, the first cell alone gave (+1/0) at 0.19 eV; (0/−1) at 0.74 eV.", "At a charge of 0, with two unpaired electrons and 92% of the atoms' spin on one Co, it has 4 Se at 2.30 to 2.44 Å, where As had 3 Se at 2.41 to 2.44 Å, and lies 0.5 Å off the site, and one Se atom has moved 0.9 Å towards the defect's site. At a charge of −1, with three unpaired electrons and 87% of the atoms' spin on one Co, it has 4 Se at 2.36 to 2.53 Å, where As had 3 Se at 2.41 to 2.44 Å, and lies 0.5 Å off the site, and one Se atom has moved 0.9 Å towards the defect's site. At a charge of +1, with one unpaired electron and 75% of the atoms' spin on one Co, it has 4 Se at 2.23 to 2.41 Å, where As had 3 Se at 2.41 to 2.44 Å, and one Se atom has moved 0.9 Å towards the defect's site.", "At a charge of 0 the defect can capture an electron from the conduction-band bottom, which frees 1.30 eV. The atoms then move, by 4.7 amu^½ Å in mass-weighted distance, and give 0.23 eV to phonons, so the emission peaks at 1.07 eV. Of that relaxation, 0.04 eV is the correction for the cell's size, mostly for the ions' polarisation beyond it. The motion and its forces are only those within the cell. By the forces that set off that motion, the phonons' mean energy is 19 meV, and so the Huang–Rhys factor is 12. That makes the band 0.16 eV wide at half its height in the cold, and 0.27 eV at 300 K. The two states' parabolas cross 1.2 eV up, which is the classical barrier to capture without light. Any error in HSE06's gap passes into these energies. Stiff modes rule the phonons' mean energy, so the Huang–Rhys factor is a lower bound. This isn't the light of a transition within Co's own d or f shells, which wasn't calculated. In our tests of an earlier version of this method in GaN, emission peaks were 0.15 to 0.9 eV too low, or 4 to 26% of its gap.", "Where Co has a partly filled d or f shell, its levels are less sure, since r²SCAN misplaces such a shell. The spin isn't settled, since in the first supercell, with three unpaired electrons the charge of +1 lies only about 0.03 eV higher than with one; and with four unpaired electrons the charge of 0 lies only about 0.02 eV higher than with two.", "At a charge of +3 and +2, where it isn't stable, the last carriers may be the band's own, which only so small a cell holds near the defect. The level (+1/0) lies inside r²SCAN's own valence band, and would leave the gap if it moved with that edge to HSE06's.", "The search was cut short on the side of more positive charges, so one that isn't counted may be stable near the valence band.", "The search was cut short on the side of more negative charges, so one that isn't counted may be stable near the conduction band.", "The formation energies count from the elements at 0 K, and not from a real growth, since a compound that limits that is held out so that predictions can be checked on it. So they don't tell how readily the defect forms, and may be below zero."], "on HSE06": ["Our DFT code then relaxed the perfect cell and 14 of the defect's structures in HSE06, on the same lattice but without dispersion forces. The perfect cell's atoms moved by up to 0.03 Å, which gained 0.11 eV, and the defect's structures were given the same moves beforehand. The valence-band top and the gap of 2.04 eV are HSE06's by our DFT code for the crystal's own cell, whose atoms were relaxed likewise, but on a k-mesh and with its symmetry kept. That widened the gap by 0.04 eV.", "At each structure's end our DFT code searched for a lower electronic state, with the net spin free. The atoms were held in that search, so it can miss a state that is lower only once they have moved. At a charge of −3 the state that counts is that search's, with three unpaired electrons, and lies 0.35 eV below the state with one unpaired electron from which the search began, which is part of its gain on relaxing.", "At a charge of −3 the defect was also relaxed from the structure and spin that it has in DD-RSH-CAM, which gave no clearly lower state that it holds tightly.", "With r²SCAN+rVV10, VASP also relaxed the states that are stable or nearly so in a larger supercell, of 120 atoms whose images lie 15.7 Å apart, and corrected them likewise. That changed their energies by −0.07 eV at +2, −0.04 eV at +1, 0.00 eV at 0, −0.04 eV at −1, −0.04 eV at −2 and −0.10 eV at −3. In that cell they and the perfect crystal were last relaxed with four k-points in place of one, which by itself changed their energies by up to 0.03 eV. HSE06 wasn't run in that cell, and its energies at those charges are given the same changes. Any other charge takes the change of the nearest one that was repeated.", "As the Fermi level rises through the gap, the defect's charge goes from +2 to 0, then −1. (+2/0) lies 0.28 eV above the valence-band top and 1.76 eV below the conduction-band bottom. It takes more than one electron at once (negative U), and there the charge +1 lies 0.31 eV higher. (0/−1) lies 0.43 eV above the valence-band top and 1.60 eV below the conduction-band bottom.", "Counting from the valence-band top, the study from r²SCAN+rVV10's energies, in HSE06's gap of 2.00 eV on r²SCAN's structure, has (+1/0) at 0.23 eV; (0/−1) at 0.70 eV.", "At a charge of 0, with two unpaired electrons and 74% of the atoms' spin on one Co, it has 4 Se at 2.37 to 2.55 Å, where As had 3 Se at 2.40 to 2.43 Å, and lies 0.5 Å off the site, and one Se atom has moved 0.7 Å towards the defect's site. At a charge of −1, with three unpaired electrons and 85% of the atoms' spin on one Co, it has 4 Se at 2.40 to 2.58 Å, where As had 3 Se at 2.40 to 2.43 Å, and lies 0.5 Å off the site, and one Se atom has moved 0.9 Å towards the defect's site. At a charge of +2, with two unpaired electrons and 70% of the atoms' spin on one Co, it has 4 Se at 2.38 to 2.54 Å, where As had 3 Se at 2.40 to 2.43 Å (of which 1 Se is now 4.43 Å away), and lies 1.0 Å off the site, and 2 Se atoms have moved 1.1 to 1.2 Å off their sites, and two Se have formed a bond of 2.35 Å.", "The defect's own relaxation in HSE06 gained 0.14 eV at +3, 0.34 eV at +2, 0.24 eV at +1, 0.17 eV at 0, 0.05 eV at −1, 0.05 eV at −2 and 0.43 eV at −3.", "The following capture's numbers are only for information, and aren't settled, since one of its two states isn't counted as stable. At a charge of +2 the defect can capture an electron from the conduction-band bottom, which frees 1.45 eV. The atoms then move, by 21.4 amu^½ Å in mass-weighted distance, and give 0.36 eV to phonons, so the emission peaks at 1.10 eV. Of that relaxation, 0.02 eV is the correction for the cell's size, mostly for the ions' polarisation beyond it. The motion and its forces are only those within the cell. Any error in HSE06's gap passes into these energies. So this capture's relaxation may include a step from one well to another, which one pair of parabolas doesn't describe, and no phonon energy, Huang–Rhys factor, barrier or width is given. This capture is at the level (+2/+1), 0.58 eV above the valence-band top and 1.45 eV below the conduction-band bottom. That isn't among the levels above, since the state at a charge of +1 misses being stable by 0.31 eV where it comes nearest. In that state, with one unpaired electron and 63% of the atoms' spin on one Co, it has 4 Se at 2.36 to 2.47 Å, where As had 3 Se at 2.40 to 2.43 Å, and lies 0.5 Å off the site, and one Se atom has moved 0.8 Å towards the defect's site.", "Where Co has a partly filled d or f shell, its levels are less sure, since its starting structures and spins come from semilocal functionals, and a hybrid too can misplace such a shell. That near the valence-band top, and at so high a charge, (+2/0) may not lie in the gap at all, given the error of the correction for the cell's size. The search stops at a charge of +3, though the defect may have more electrons to lose. So a level may be missing where the Fermi level is low. Runs beyond it were made, but some didn't settle or moved atoms too far out for this cell.", "The search can miss holes that are trapped on separate anions, and the hybrid was given a further start for them only where its notes say so, on one choice of atoms. So a state with several holes may lie lower than any here, by some tenths of an eV or more, which would move or add levels on the valence band's side."], "on DD-RSH-CAM": ["Our DFT code then relaxed the perfect cell and 15 of the defect's structures in DD-RSH-CAM, on the same lattice but without dispersion forces. The perfect cell's atoms moved by up to 0.03 Å, which gained 0.12 eV, and the defect's structures were given the same moves beforehand. The valence-band top and the gap of 2.16 eV are DD-RSH-CAM's by our DFT code for the crystal's own cell, whose atoms were relaxed likewise, but on a k-mesh and with its symmetry kept. That widened the gap by 0.04 eV. DD-RSH-CAM's share of exact exchange falls from 100% at short range to 11% at long range, which is the inverse of the crystal's electronic permittivity, and is half way between at 0.4 Å.", "At each structure's end our DFT code searched for a lower electronic state, with the net spin free. The atoms were held in that search, so it can miss a state that is lower only once they have moved. At a charge of −3 the state that counts is that search's, with three unpaired electrons, and lies 1.65 eV below the state with one unpaired electron from which the search began, which is part of its gain on relaxing.", "At a charge of +1 the defect was also relaxed from the structure and spin that it has in HSE06, which gave the state that counts, whose gain on relaxing is from there. At a charge of −2 the defect was also relaxed from the structure and spin that it has in HSE06, which gave no clearly lower state that it holds tightly.", "With r²SCAN+rVV10, VASP also relaxed the states that are stable or nearly so in a larger supercell, of 120 atoms whose images lie 15.7 Å apart, and corrected them likewise. That changed their energies by −0.07 eV at +2, −0.04 eV at +1, 0.00 eV at 0, −0.04 eV at −1, −0.04 eV at −2 and −0.10 eV at −3. In that cell they and the perfect crystal were last relaxed with four k-points in place of one, which by itself changed their energies by up to 0.03 eV. DD-RSH-CAM wasn't run in that cell, and its energies at those charges are given the same changes. Any other charge takes the change of the nearest one that was repeated.", "As the Fermi level rises through the gap, the defect's charge goes from +2 to 0, then −1. (+2/0) lies 0.40 eV above the valence-band top and 1.76 eV below the conduction-band bottom. It takes more than one electron at once (negative U), and there the charge +1 lies 0.43 eV higher. (0/−1) lies 0.43 eV above the valence-band top and 1.72 eV below the conduction-band bottom.", "Counting from the valence-band top, the study from r²SCAN+rVV10's energies, in HSE06's gap of 2.0 eV, has (+1/0) at 0.23 eV; (0/−1) at 0.70 eV. That puts (+1/0) 1.77 eV and (0/−1) 1.30 eV below HSE06's conduction-band bottom.", "At a charge of 0, with two unpaired electrons and 75% of the atoms' spin on one Co, it has 4 Se at 2.43 to 2.61 Å, where As had 3 Se at 2.40 to 2.43 Å, and lies 0.5 Å off the site. At a charge of −1, with three unpaired electrons and 94% of the atoms' spin on one Co, it has 4 Se at 2.45 to 2.65 Å, where As had 3 Se at 2.40 to 2.43 Å, and lies 0.5 Å off the site, and one Se atom has moved 0.8 Å towards the defect's site. At a charge of +2, with two unpaired electrons and 73% of the atoms' spin on one Co, it has 4 Se at 2.46 to 2.59 Å, where As had 3 Se at 2.40 to 2.43 Å (of which 1 Se is now 4.42 Å away), and lies 1.0 Å off the site, and 2 Se atoms have moved 1.1 to 1.2 Å off their sites, and two Se have formed a bond of 2.35 Å.", "In DD-RSH-CAM some of the charge is in a band at a charge of +3, so that state is left out.", "At a charge of 0 and +1 the run of a structure that isn't among the stable ones in r²SCAN didn't finish soundly, and is left out.", "The defect's own relaxation in DD-RSH-CAM gained 0.77 eV at +2, 0.14 eV at +1, 0.56 eV at 0, 0.19 eV at −1, 0.45 eV at −2 and 1.97 eV at −3.", "The following capture's numbers are only for information, and aren't settled, since one of its two states isn't counted as stable. At a charge of +2 the defect can capture an electron from the conduction-band bottom, which frees 1.33 eV. The atoms then move, by 21.5 amu^½ Å in mass-weighted distance, and give 0.88 eV to phonons, so the emission peaks at 0.45 eV. Of that relaxation, 0.05 eV is the correction for the cell's size, mostly for the ions' polarisation beyond it. The motion and its forces are only those within the cell. Any error in DD-RSH-CAM's gap passes into these energies. So this capture's relaxation may include a step from one well to another, which one pair of parabolas doesn't describe, and no phonon energy, Huang–Rhys factor, barrier or width is given. This capture is at the level (+2/+1), 0.83 eV above the valence-band top and 1.33 eV below the conduction-band bottom. That isn't among the levels above, since the state at a charge of +1 misses being stable by 0.43 eV where it comes nearest. In that state, with one unpaired electron and 61% of the atoms' spin on one Co, it has 4 Se at 2.46 to 2.57 Å, where As had 3 Se at 2.40 to 2.43 Å, and lies 0.5 Å off the site.", "Where Co has a partly filled d or f shell, its levels are less sure, since its starting structures and spins come from semilocal functionals, and a hybrid too can misplace such a shell. The search stops at a charge of +3, though the defect may have more electrons to lose. So a level may be missing where the Fermi level is low. Runs beyond it were made, but some didn't settle or moved atoms too far out for this cell.", "The search can miss holes that are trapped on separate anions, and the hybrid was given a further start for them only where its notes say so, on one choice of atoms. So a state with several holes may lie lower than any here, by some tenths of an eV or more, which would move or add levels on the valence band's side."]}, "run_times": ["HSE06 single point, with a search for lower states, in our DFT code, 2 runs (60 atoms): 488 to 2,353 s each on 8 vCPUs (AMD EPYC, Intel Xeon).", "HSE06 relaxation, with a search for lower states, in our DFT code, 16 runs (60 atoms): 535 to 15,411 s each on 8 vCPUs (AMD EPYC, Intel Xeon).", "HSE06 band edges of the host in our DFT code, 2 runs (20 atoms): 71 to 85 s each on 16 vCPUs (AMD EPYC, Intel Xeon).", "HSE06 relaxation of the host's own cell in our DFT code (20 atoms): 133 s on 8 vCPUs (Intel Xeon).", "DD-RSH-CAM single point, with a search for lower states, in our DFT code, 2 runs (60 atoms): 627 to 10,904 s each on 8 vCPUs (AMD EPYC, Intel Xeon).", "DD-RSH-CAM relaxation, with a search for lower states, in our DFT code, 15 runs (60 atoms): 773 to 33,644 s each on 8 vCPUs (AMD EPYC, Intel Xeon).", "DD-RSH-CAM band edges of the host in our DFT code, 2 runs (20 atoms): 46 to 106 s each on 16 vCPUs (AMD EPYC, Intel Xeon).", "DD-RSH-CAM relaxation of the host's own cell in our DFT code (20 atoms): 84 s on 8 vCPUs (AMD EPYC).", "DD-RSH-CAM relaxation, with a search for lower states, in our DFT code, which ended unfinished, 2 runs: 21,603 to 21,604 s each on 8 vCPUs (Intel Xeon).", "HSE06 single point of a reference in our DFT code, 2 runs (2 atoms): 54 to 239 s each on 8 vCPUs (AMD EPYC).", "r²SCAN+rVV10 single point, with a search for lower states, in our DFT code, 4 runs (60 atoms): 86 to 960 s each on 8 vCPUs (AMD EPYC, Intel Xeon).", "r²SCAN+rVV10 single point of a reference in our DFT code, 2 runs (2 atoms): 17 to 22 s each on 8 vCPUs (AMD EPYC, Intel Xeon)."]}